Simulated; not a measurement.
{"formula": "Ca3Zn3In8", "space_group": "Immm", "property": "optical response and colour of a metal", "method": {"name": "r²SCAN", "program": "dft", "known_error": "In our tests on 21 metals, its reflectance near 633 nm missed the measured one by 4 percentage points in the median, but by 19 to 28 in copper, TiN and AuAl₂, and in an earlier test by 38 in VN."}, "notes": ["The spectrum is that of independent particles, without local fields or spin–orbit coupling. The free electrons' damping isn't calculated, but taken as 0.1 eV. The transitions between bands are smeared by 0.1 eV, and their lifetimes, which would smooth peaks and dips, are left out.", "A reflectance is a flat surface's at normal incidence, and the colour is that of its mirror reflection in daylight. They and ε are means over polarisations. The film is free-standing and has that mean ε, and the sunlight is AM1.5G. The sphere is far smaller than the wavelength, and a value for a range is a mean over photon energy. The dip is the lowest clear local minimum from 390 to 750 nm, and its place is only rough.", "The lowest plasmon is taken as the first energy at which ε₁ rises through zero with an ε₂ under 2, or under 5 if that zero is sharp. The strongest peak of energy loss can lie far higher. Over 8 eV ε₁ often grazes zero, so the plasmon can be many eV wide, and another zero could have counted. Its energy hasn't been tested against measurement."], "values": {"unscreened_plasma_energy_of_free_electrons_eV": 4.36, "least_unscreened_plasma_energy_over_polarisations_eV": 4.25, "polarisation_of_plasmon_and_onset": "none, as they are those of the mean ε", "lowest_plasmon_eV": 11.53, "interband_onset_eV": null, "reflectance_percent": {"450 nm": 70, "550 nm": 70, "633 nm": 67, "650 nm": 67}, "permittivity_at_633_nm": {"ε1": -11, "ε2": 29}, "dip_in_reflectance": {"wavelength_nm": 670, "reflectance_percent": 67}, "interband_ε2": {"0.5 eV": 79, "0.75 eV": 69, "1 eV": 60, "1.25 eV": 46, "1.5 eV": 34, "2 eV": 28, "3 eV": 12, "5 eV": 3.8}, "plasmonic_quality_−ε1/ε2_at_633_nm": 0.37, "colour_CIELAB": {"L*": 87, "a*": -1, "b*": -1, "C*": 2}, "sunlight_absorbed_by_an_opaque_piece_percent": 29, "daylight_through_a_10_nm_film_percent": 15, "width_of_hyperbolic_range_eV": 0.0, "absorption_of_a_small_sphere_in_water_um2_per_um3": {"400 to 700 nm": 11, "700 to 1350 nm": 3.3}, "mean_interband_ε2_from_800_to_2500_nm": 56}, "structure": {"cell": {"a": 4.769, "b": 10.504, "c": 13.324}, "sites": [["Ca", "2a", 0, 0, 0], ["Ca", "4i", 0, 0, 0.2867], ["Zn", "2d", 0.5, 0, 0.5], ["Zn", "4h", 0, 0.1368, 0.5], ["In", "8l", 0, 0.2981, 0.1394], ["In", "8l", 0, 0.3596, 0.3646]], "relaxed_in": "r²SCAN", "starting_structure": "a calculated one from the Alexandria database"}, "ground_state": {"method": "r²SCAN", "program": "dft", "energy_above_hull_meV_per_atom": 64, "magnetic_order": "none"}, "notes_on_the_results": {"notes": ["The free electrons' plasma energy is 4.36 eV (4.5 along a, 4.2 along b and 4.3 along c). With the transitions between bands, the lowest plasmon lies at 11.53 eV, where the mean ε₁ rises through zero and ε₂, with the free electrons' part, is 0.26.", "The mean ε₂ of the transitions between bands is already over 1 at 0.3 eV, the lowest energy that is looked at, so no onset is given. A clear window, in which it stays under 1 just above the plasmon, is looked for only where the plasmon lies under 5 eV.", "At 633 nm, depending on the polarisation, it reflects 66% along a, 65% along b and 71% along c, a contrast of 6 points.", "The absorption of a small sphere of it in water has no strong, clear peak between 0.5 and 5 eV, but rises to 112 μm² per μm³ by 5 eV. The sphere's plasmon needs ε₁ near −3.5 and a small ε₂."]}, "run_times": {"this_property": ["r²SCAN single point with independent-particle optics (14 atoms, 192 k-points, 194 bands, k·p interpolation between the k-points): 2.8 min on 4 vCPUs (AMD EPYC)."]}}